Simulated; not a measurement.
{"material": "amorphous Si₈₇K₁₃ oxide", "nominal_atomic_percent": {"K": 4.63, "O": 64.35, "Si": 31.02}, "how_its_cells_were_made": "The learned potential PET-MAD-S 1.6 cooled 6 melts of about 100 atoms (starting temperature 4000 to 4500 K) at 89 to 99 K/ps, with its pressure corrected to DFT's, to 45% of their starting temperature, and then to 300 K in a few ps. VASP, in r²SCAN+rVV10 without spin, then relaxed each glass's atoms and volume at 0 K. Springs kept the hot anions from pairing. So fast a quench leaves more disorder than a real glass has, and the composition may really crystallise or unmix.", "cells": 6, "density": {"method": "The volume that VASP's r²SCAN+rVV10 gave after the learned potential's quench.", "known_error": "It was 4% from the measured density (root mean square) in 45 oxide glasses and dense films.", "g_per_cm3": 2.2}, "thermal_conductivity": {"method": "Calculated by the harmonic theory of Allen and Feldman, in r²SCAN+rVV10 without spin, by our plane-wave PAW DFT code. That relaxed each cell's atoms again at its volume, to 0.003 eV/Å, and found its force constants by perturbation theory, at 500 eV and Γ. They were interpolated to 4×4×4 wavevectors, with the long-ranged forces of the Born charges. A mode's diffusivity sums its couplings to the others by the heat flux, and we gave that sum's delta function a Gaussian's standard deviation of 1.4 to 1.5 meV, which is four spacings of the lower half of the modes. The modes have Bose–Einstein statistics, and the structure is frozen at every temperature. Anharmonicity, the long free paths of sound waves, any electrons' heat and a film's interfaces are left out.", "known_error": "It usually reads low, and it failed its check on films. For about 55 bulk oxide glasses at room temperature, it gave a median 0.8 of the measured value, and 0.65 to 1.1 for eight in ten. About a quarter of those were measured as diffusivities, which we multiplied by our own heat capacities. For 19 oxide and nitride films the median was 0.8 too, but that range was 0.5 to 1.6, and it predicted the changes between one laboratory's films no better than assuming none. In–Zn and In–Ga–Zn oxides read 0.45 to 0.75, and no oxide of Hf or Zr could be checked. Other temperatures are nearly unchecked, and the cold values can be much lower still, as Si₃N₄'s was at 100 K.", "numerical_tests": "In tests on three to fourteen oxide cells each, other k-points, a higher cutoff or HSE06 moved the value at 300 K by under 2%. Twice the atoms moved Al₂O₃'s by 2%, and SiO₂'s by −1 ± 8%. VASP's force constants, with our own sum, agreed within 3% in two cells.", "at_300_k_w_per_m_k": 0.806, "its_standard_error_over_the_cells": 0.02, "by_cell_at_300_k_w_per_m_k": {"1": 0.801, "2": 0.799, "3": 0.852, "4": 0.753, "5": 0.884, "6": 0.747}, "thermal_diffusivity_at_300_k_mm2_per_s": 0.5, "by_temperature_w_per_m_k": {"100 K": 0.412, "150 K": 0.565, "200 K": 0.671, "250 K": 0.748, "300 K": 0.806, "400 K": 0.886, "500 K": 0.937, "600 K": 0.97}}, "minimum_thermal_conductivity": {"method": "Cahill and Pohl's formula, for comparison, with the speeds of sound from Voigt's averages of VASP's r²SCAN+rVV10 elastic constants. For those a learned potential proposed how the ions follow a strain.", "known_error": "For about 75 oxides and nitrides, the value at 300 K was a median 1.0 times the measured one, and 0.7 to 1.6 for eight in ten. Such cells' Young's moduli average about a fifth under the measured ones, so the speeds are probably a tenth low.", "longitudinal_and_transverse_speeds_km_per_s": [5.24, 3.13], "at_300_k_w_per_m_k": 0.91, "at_high_temperature_w_per_m_k": 1.0}, "thermodynamics": {"method": "Our harmonic sums over the same r²SCAN+rVV10 modes of our DFT code, at constant volume.", "known_error": "They weren't checked against measurements. They leave out anharmonicity, expansion, the glass transition and the configurational entropy.", "heat_capacity_j_per_g_k": {"100 K": 0.289, "150 K": 0.431, "200 K": 0.55, "250 K": 0.649, "300 K": 0.732, "400 K": 0.86, "500 K": 0.948, "600 K": 1.01}, "vibrational_entropy_at_300_k_j_per_k_and_mole_of_atoms": 15.9, "zero_point_energy_mev_per_atom": 99.9}, "vibrations": {"method": "Our sums over the same harmonic r²SCAN+rVV10 modes and Allen–Feldman diffusivities of our DFT code, with the cells pooled. A participation ratio is 1 where all atoms share a mode's energy equally.", "known_error": "They weren't checked against measurements. In four cells of various glasses, VASP's wavenumbers agreed within about 5 cm⁻¹ (root mean square). So small a cell describes the lowest band poorly, and overstates a localised mode's participation ratio.", "columns": ["per cent of the modes", "their mean diffusivity in mm²/s", "per cent of the conductivity at 300 K", "their mean participation ratio at Γ", "per cent of the infrared intensity at Γ, by the Born charges of every cell"], "by_wavenumber_per_cm": {"0 to 100": [8.9, 0.704, 20.3, 0.25, 0.4], "100 to 200": [12.3, 0.706, 27.1, 0.4, 0.7], "200 to 300": [11.1, 0.581, 18.7, 0.48, 0.8], "300 to 400": [12.9, 0.455, 15.3, 0.48, 3.6], "400 to 500": [11.7, 0.335, 9.0, 0.46, 11.2], "500 to 600": [4.8, 0.243, 2.2, 0.38, 2.4], "600 to 700": [4.5, 0.362, 2.5, 0.4, 2.6], "700 to 800": [6.6, 0.277, 2.2, 0.28, 4.2], "800 to 900": [5.9, 0.145, 0.9, 0.21, 4.8], "900 to 1000": [2.8, 0.049, 0.1, 0.08, 10.1], "1000 to 1100": [8.4, 0.156, 0.7, 0.2, 44.2], "1100 to 1200": [7.8, 0.254, 0.8, 0.23, 11.8], "1200 to 1300": [2.2, 0.213, 0.2, 0.11, 3.2]}}, "dielectric_response": {"method": "Perturbation theory in r²SCAN+rVV10 by our DFT code, on a shifted 2×2×2 mesh, with the ions' part from the harmonic modes at Γ. One soft mode can dominate that part in a cell, so these are medians over every cell.", "known_error": "These weren't themselves checked against measurements. In 356 oxide cells both constants were a median 2% above those of a method in VASP, whose static constant erred by about 25% against measured oxides. That one was 1.6 to 1.8 times too high for five of nine films with much La or Zr, and only 0.4 to 0.6 of the four highest measured constants, those of Nb₂O₅, SrTa₂O₆, LaLuO₃ and a bismuth borate.", "electronic_dielectric_constant": 2.13, "static_dielectric_constant": 4.74, "mean_born_charges_e": {"K": 1.17, "O": -1.59, "Si": 3.13}}, "run_times": ["r²SCAN+rVV10 relaxation, perturbation theory with a field and Allen–Feldman sums in our DFT code, 6 runs (99 to 102 atoms): 440 to 618 s each on 16 vCPUs (AMD EPYC)."]}